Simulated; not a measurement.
{"step": "Hf(NH3)CpCl3* → HfCpCl3* + NH3*", "abbreviations": {"Cp": "cyclopentadienyl, C5H5"}, "face": "HfN(100)", "about": "Part of a network of reactions for the thermal atomic layer deposition of HfN on itself. The slab was cut from the crystal at rev-vdW-DF2's lattice (a = 4.529 Å), and is 6.9 Å thick, with its lowest 50% of atoms held and Hf and N outermost. In rev-vdW-DF2 it had the lowest surface energy of 6 endings with the film's own formula, of 6 low-index faces that aren't polar, each in its smallest cell. In rev-vdW-DF2's tests of this slab with Cl, CO and an adatom, a finer k-mesh than the energies' moved an energy of adsorption by up to 0.02 eV (1.1%), a wider cell (where the site was the same) by 0.01 eV (0.6%), and more held layers by 0.07 eV (3.0%), where the percentages are of those energies' mean size. Its low work function can bring the program's warning of density in the vacuum, but 7.5 Å more vacuum moved the energies of NH₃, NH₂ and Br by at most 0.001 eV (0.1% of their binding). Vibrations are taken on a rigid slab, so by the reduced mass the stretch of a bond to one of its N, other than H's, can be a quarter or more too low.", "method": "Plane-wave PAW DFT in our DFT code. rev-vdW-DF2 made the structures and vibrations, from starts that learned potentials proposed, and r²SCAN+rVV10, optB88-vdW and RPBE are single points on those structures. optB88-vdW is close kin to rev-vdW-DF2, so their agreement shows little, and RPBE has no dispersion, so it binds large fragments too weakly. A star marks what is adsorbed. Each fragment is alone in its cell on a clean face, where a film that grows is crowded and rough. Energies are electronic, with no zero-point energy unless they say so. The slab is Hf60N60, with its lowest 60 atoms held, in a cell of 1.54 nm² by 27.5 Å, with a dipole correction. Its k-mesh is 2×2 shifted for structures and 3×3 shifted for energies, which are extrapolated from a Gaussian smearing of 0.2 eV. Each energy had a search for lower electronic states. rev-vdW-DF2's also tested for a magnet, and the other methods have spin only where it found one. Wavenumbers are with the slab held still, so by the reduced mass the stretch of a bond to one of its atoms is too low, by up to about half where that atom is much the lighter. Reactants and products are each at their lowest found, and apart, from runs that aren't among those timed here. For a metal complex that any cycle doses, a whole silane, H2, O2, O3 and N2O, that is only among the forms in which it lands from the gas. Atoms count as bonded within 1.22 times the sum of their covalent radii plus 0.1 Å, and hollows of different stacking aren't told apart.", "search": "The learned potential PET-MAD began 18 scans and 40 guesses with the bonds half made, and refined the lowest, which it also tried at 24 other places. Another learned potential climbed from 32 copies of the lowest tops. A second search began from a low pose of Hf(NH3)CpCl3* that DFT had relaxed, and DFT also tried pulling that apart. DFT tried 3 of the lowest paths, and a lower one may exist. Moves between sites and conformers are taken to be faster than the step. One calculator jumped between all these structures, which is the likely cause of any warning on its trajectory's energy.", "known_errors": ["Against 15 barriers of small molecules on Ru, Rh, Ir and NiAl, derived from measurements (three are those of functionals that match molecular beams, one of them RPBE), the mean absolute error was 0.41 eV (46% of the mean size) in rev-vdW-DF2, 0.50 (55%) in r²SCAN+rVV10, 0.35 (39%) in optB88-vdW and 0.16 (18%) in RPBE. On average rev-vdW-DF2 put the 7 from the gas 0.56 eV (77%) too low, the 5 splittings on the surface 0.29 eV (31%) too low and the 3 recombinations 0.28 eV (22%) too high. In rev-vdW-DF2, 29 differences between them of over 0.2 eV (0.87 on average) were 58% off, and 86% had the right sign. So rev-vdW-DF2 missed our pass mark (0.2 eV and 25%, with differences under 50% off and 85% right in sign). RPBE met it. Trends between faces are barely tested. No measured case had a halogen, a precursor or a large ligand, or was on Mo or a silicide.", "In all 26 whole reactions that were checked against tabulated enthalpies (of metal halides, carbonyls and RuO₄), all four methods put the way from the gaseous precursor to the film too far uphill, by a mean 1.6 to 1.9 eV a molecule (47% to 57% of the mean size). Their spread doesn't show this error, and how it's shared among the steps is unknown.", "A random 162 steps were searched again on PET-MAD alone, about three times as hard and from another seed. In rev-vdW-DF2 its top was over 0.1 eV lower (about 14% of a typical barrier) in 24, and that much higher in 11. Only 10 of the lower ones were converged saddles that lead to the products, and those were at most 0.5 eV lower.", "As a test of the program alone, VASP made r²SCAN+rVV10 single points on the same structures for 1099 steps of smaller fragments without spin. Its barriers differed from our DFT code's by a mean 0.004 eV (0.6% of their mean size), and by at most 0.03."], "outcome": "The top is a saddle that was converged on DFT's forces, with a negative curvature along its mode. DFT relaxations from its two sides gave the structures before and after it. Those could stop at 0.05 eV/Å, so either may be a shelf and no true minimum.", "top_above_the_reactants_eV": {"rev-vdW-DF2": 0.97, "r²SCAN+rVV10": 1.11, "optB88-vdW": 1.01, "RPBE": 0.68, "range": "0.43 eV, 46% of their mean size (0.14 eV without RPBE)"}, "reaction_energy_eV": {"rev-vdW-DF2": -0.07, "r²SCAN+rVV10": 0.02, "optB88-vdW": -0.03, "RPBE": -0.22, "range": "0.24 eV, of values near zero (0.09 eV without RPBE)", "signs": "too near zero to tell"}, "rates": {"about": "By transition-state theory, at kT/h over the highest in free energy of the top and the two sides, with no tunnelling, diffusion or count of equivalent paths. Where two fragments meet, a constant is per site, and is to be multiplied by both coverages. The adsorbate's atoms vibrate harmonically on a rigid slab, with imaginary modes and those under 50 cm⁻¹ raised to that, which understates the entropy of what is loosely bound.", "°C": [200, 300, 400], "forward": {"rev-vdW-DF2_zero_point_change_to_the_top_eV": 0.06, "rev-vdW-DF2_prefactor_over_the_top_at_300_°C_per_s": "9.8e+12", "log10_rate_constant_per_s": {"rev-vdW-DF2": [2.0, 3.9, 5.3], "r²SCAN+rVV10": [0.5, 2.7, 4.2], "optB88-vdW": [1.5, 3.5, 4.9], "RPBE": [5.0, 6.4, 7.4], "range": [4.5, 3.7, 3.2], "range_without_RPBE": [1.5, 1.2, 1.1]}}, "backward": {"rev-vdW-DF2_zero_point_change_to_the_top_eV": -0.01, "rev-vdW-DF2_prefactor_over_the_top_at_300_°C_per_s": "3.0e+12", "log10_rate_constant_per_s": {"rev-vdW-DF2": [1.6, 3.5, 4.9], "r²SCAN+rVV10": [1.0, 3.0, 4.5], "optB88-vdW": [1.5, 3.4, 4.8], "RPBE": [3.0, 4.7, 5.9], "range": [2.0, 1.7, 1.4], "range_without_RPBE": [0.6, 0.5, 0.4]}}}, "in_rev-vdW-DF2": {"apart": {"Hf(NH3)CpCl3*": "Hf to 4 Hf and 1 N; C to 1 Hf (×3); Cl to 1 Hf (×3)", "HfCpCl3*": "Hf to 4 Hf and 1 N; C to 1 Hf; Cl to 1 Hf (×3)", "NH3*": "N to 1 Hf"}, "along_the_path": {"before": {"eV_against_the_top_on_the_structures_mesh": -0.06, "parting_Hf1–N15_Å": 2.52, "bonded": "Hf to 4 Hf and 1 N; C to 1 Hf; H to 1 Hf; Cl to 1 Hf (×3)"}, "top": {"eV_against_the_top_on_the_structures_mesh": 0.0, "parting_Hf1–N15_Å": 3.05, "bonded": "Hf to 4 Hf and 1 N; C to 1 Hf; H to 1 Hf; Cl to 1 Hf (×3)"}, "after": {"eV_against_the_top_on_the_structures_mesh": -0.18, "parting_Hf1–N15_Å": 4.36, "bonded": "Hf to 4 Hf and 1 N; C to 1 Hf; Cl to 1 Hf (×3)"}}, "at_the_top": {"bonds_to_the_slab_Å": {"Hf1–N(s)": [2.28], "Hf1–Hf(s)": [3.21, 3.31, 3.34, 3.51], "C4–Hf(s)": [2.63], "H5–Hf(s)": [2.24], "Cl12–Hf(s)": [2.53], "Cl13–Hf(s)": [2.58], "Cl14–Hf(s)": [2.58]}, "own_bonds_Å": {"Hf1–C2": 2.56, "Hf1–C4": 2.53, "C2–C4": 1.43, "Hf1–C6": 2.57, "C4–C6": 1.42, "Hf1–C8": 2.59, "C6–C8": 1.41, "Hf1–C10": 2.58, "C2–C10": 1.41, "C8–C10": 1.42, "Hf1–Cl12": 2.66, "Hf1–Cl13": 2.59, "Hf1–Cl14": 2.59}, "bader_charge_e": -0.85, "bader_charges_e": {"Hf1": 1.89, "C2": -0.14, "C4": -0.33, "C6": -0.13, "C8": -0.12, "C10": -0.12, "Cl12": -0.72, "Cl13": -0.72, "Cl14": -0.72, "N15": -1.01}, "work_function_eV": {"clean": 2.87, "with_it": 2.62}, "d_band_centre_of_the_bonded_atoms_when_clean_eV": 1.44, "largest_move_of_a_slab_atom_Å": 0.17, "wavenumbers_cm-1": "86i 41 59 59 65 87 114 130 132 145 160 170 175 187 207 209 218 226 237 253 268 280 321 391 586 589 777 779 828 830 847 873 968 985 1019 1047 1057 1069 1129 1234 1361 1363 1420 1424 1600 1609 2906 3134 3140 3148 3158 3348 3471 3478", "structure_Å": "Hf1 0.00 0.00 2.41; C2 -2.09 -1.24 3.22; H3 -3.04 -0.87 2.86; C4 -1.26 -2.19 2.54; H5 -1.63 -2.92 1.80; C6 -0.10 -2.40 3.34; H7 0.72 -3.06 3.08; C8 -0.19 -1.56 4.46; H9 0.57 -1.46 5.23; C10 -1.41 -0.84 4.39; H11 -1.77 -0.09 5.09; Cl12 1.40 2.27 2.49; Cl13 -1.88 1.77 2.55; Cl14 2.43 -0.87 2.56; N15 0.61 1.28 5.10; H16 0.20 2.21 4.97; H17 0.34 0.96 6.04; H18 1.62 1.41 5.09; Hf(s) -1.84 1.36 0.01; Hf(s) 1.31 2.15 -0.04; Hf(s) -1.05 -1.79 -0.04; Hf(s) 2.09 -1.00 0.01; N(s) 0.14 0.20 0.14"}}, "notes": ["Whatever has over nine atoms other than H is in a wider cell than the rest. Each energy is taken against its own cell's clean slab."], "doubts": ["Some of these results are doubtful; see the notes after them."], "notes_on_the_results": {"doubts": ["Hf(NH3)CpCl3* has a ring that lies on the slab, and holds its Hf by only one carbon, so it's well on the way to splitting."]}, "run_times": ["a search for a fragment's poses with the learned potential PET-MAD (138 atoms): 745 s on 16 vCPUs (Intel Xeon).", "a search for a step's saddles with the learned potential PET-MAD, 2 runs (138 atoms): 3,009 to 3,023 s each on 16 vCPUs (AMD EPYC, Intel Xeon).", "rev-vdW-DF2 search for a saddle and its ends in our DFT code, with the learned potential PET-MAD choosing the steps, 4 runs (138 atoms): 1,316 to 22,582 s each on 16 vCPUs (AMD EPYC, Intel Xeon).", "rev-vdW-DF2 relaxation of a slab in our DFT code (120 atoms): 125 s on 16 vCPUs (AMD EPYC).", "a run of our DFT code that needed more memory, 5 runs (120 to 138 atoms): 345 to 5,880 s each on 16 vCPUs (AMD EPYC, Intel Xeon).", "rev-vdW-DF2 single point on a slab in our DFT code, with a search for lower electronic states, 2 runs (120 to 138 atoms): 534 to 1,102 s each on 32 vCPUs (AMD EPYC, Intel Xeon).", "r²SCAN+rVV10 single point on a slab in our DFT code, with a search for lower electronic states, 2 runs (120 to 138 atoms): 994 to 1,006 s each on 16 vCPUs (Intel Xeon).", "optB88-vdW single point on a slab in our DFT code, with a search for lower electronic states, 2 runs (120 to 138 atoms): 268 to 323 s each on 16 vCPUs (Intel Xeon).", "RPBE single point on a slab in our DFT code, with a search for lower electronic states, 2 runs (120 to 138 atoms): 226 to 239 s each on 16 vCPUs (AMD EPYC, Intel Xeon).", "rev-vdW-DF2 single point on a slab in our DFT code, with a search for lower electronic states (120 atoms): 122 s on 16 vCPUs (AMD EPYC).", "searches for saddles and their ends with a learned potential, and not DFT (138 atoms): 39 s on one shared H100.", "rev-vdW-DF2 relaxation of a held top in our DFT code, with the learned potential PET-MAD choosing the steps (138 atoms): 534 s on 16 vCPUs (AMD EPYC).", "rev-vdW-DF2 search for a saddle and its ends in our DFT code, with the learned potential PET-MAD choosing the steps (138 atoms): 2,376 s on 32 vCPUs (AMD EPYC).", "rev-vdW-DF2 force constants of an adsorbate by finite differences in our DFT code, 3 runs (138 atoms): 1,507 to 2,015 s each on 32 vCPUs (AMD EPYC)."]}